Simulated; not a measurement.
{"material": "amorphous Ti₆₇Ta₂₈Pb₅ oxide", "nominal_atomic_percent": {"O": 67.64, "Pb": 1.62, "Ta": 9.06, "Ti": 21.68}, "how_its_cells_were_made": "The learned potential PET-MAD-S 1.6 cooled 6 melts of about 100 atoms (starting temperature 3400 to 4400 K) at 76 to 97 K/ps, with its pressure corrected to DFT's, to 45% of their starting temperature, and then to 300 K in a few ps. VASP, in r²SCAN+rVV10 without spin, then relaxed each glass's atoms and volume at 0 K. Springs kept the hot anions from pairing. So fast a quench leaves more disorder than a real glass has, and the composition may really crystallise or unmix.", "cell": "Number 1 of 6. One cell's values scatter about the glass's.", "atoms_in_the_cell": {"O": 70, "Pb": 1, "Ta": 10, "Ti": 22}, "structure": {"method": "A learned potential's quench, last relaxed in r²SCAN+rVV10 by our DFT code.", "cubic_cell_side_angstrom": 10.904, "positions_angstrom": {"O": [[2.48, 4.91, 8.92], [5.37, 6.99, 5.68], [10.2, 10.42, 8.31], [7.28, 5.01, 0.38], [0.64, 8.47, 5.84], [3.61, 5.27, 3.99], [1.13, 4.96, 4.12], [5.33, 3.3, 2.05], [7.88, 2.66, 1.41], [0.44, 7.89, 8.35], [6.24, 4.47, 6.03], [9.1, 9.05, 6.08], [9.53, 3.61, 10.51], [3.47, 1.51, 0.95], [0.66, 7.45, 3.38], [4.02, 5.03, 0.18], [3.47, 4.1, 6.31], [5.08, 9.32, 7.85], [5.0, 9.78, 10.72], [6.42, 5.72, 3.29], [3.06, 7.72, 2.1], [7.31, 0.92, 10.34], [6.91, 1.38, 5.5], [6.06, 0.63, 1.9], [8.1, 7.74, 4.09], [8.55, 7.02, 1.47], [0.42, 5.83, 10.5], [7.39, 10.78, 7.74], [7.98, 9.42, 10.17], [9.9, 4.91, 1.72], [2.47, 2.05, 8.26], [8.84, 5.18, 8.88], [9.53, 1.53, 9.38], [3.19, 8.25, 4.75], [7.37, 9.22, 1.66], [1.89, 2.82, 2.81], [3.1, 7.84, 7.41], [5.85, 7.07, 1.06], [4.9, 1.24, 7.74], [1.56, 3.33, 0.11], [2.87, 10.32, 8.9], [6.26, 9.35, 5.68], [10.61, 2.24, 1.66], [10.76, 10.25, 4.45], [1.11, 0.12, 2.15], [9.47, 7.36, 10.19], [0.2, 2.98, 8.12], [9.95, 6.4, 5.15], [5.49, 8.5, 3.28], [1.01, 0.83, 10.31], [2.53, 7.8, 10.15], [4.03, 10.56, 5.98], [9.03, 1.13, 3.61], [9.31, 0.03, 0.97], [9.08, 3.9, 6.41], [9.74, 9.11, 2.63], [1.23, 0.29, 6.98], [7.63, 6.68, 7.01], [7.41, 3.38, 3.89], [4.09, 2.34, 4.23], [10.06, 3.5, 4.1], [9.61, 1.1, 6.19], [1.32, 3.0, 5.72], [0.93, 5.42, 6.82], [0.13, 8.96, 0.35], [3.72, 10.8, 3.09], [7.55, 2.97, 8.21], [5.15, 7.28, 9.43], [6.03, 4.95, 8.86], [1.69, 5.33, 1.76]], "Pb": [[5.71, 2.52, 9.5]], "Ta": [[2.66, 3.57, 4.51], [4.02, 8.8, 9.38], [9.16, 8.73, 0.72], [5.57, 5.86, 10.56], [5.96, 0.17, 6.54], [4.53, 1.5, 2.51], [2.04, 3.79, 7.51], [1.56, 1.57, 1.04], [9.19, 5.57, 0.02], [8.6, 2.3, 4.97]], "Ti": [[10.49, 10.41, 6.27], [9.28, 3.39, 8.6], [2.12, 4.95, 10.78], [2.16, 6.46, 3.07], [10.54, 4.82, 5.5], [0.45, 1.13, 8.6], [9.11, 1.91, 0.47], [7.26, 4.96, 7.49], [7.63, 8.05, 5.81], [3.1, 0.43, 7.47], [6.58, 10.42, 0.51], [4.38, 8.5, 6.19], [3.78, 8.97, 3.19], [5.37, 5.44, 4.8], [10.23, 8.2, 4.31], [0.22, 3.96, 2.61], [10.25, 0.02, 2.73], [0.68, 7.66, 10.12], [6.92, 4.0, 2.29], [8.53, 10.8, 9.07], [6.85, 7.55, 2.53], [1.34, 7.32, 6.97]]}}, "density": {"method": "The volume that VASP's r²SCAN+rVV10 gave after the learned potential's quench.", "known_error": "It was 4% from the measured density (root mean square) in 45 oxide glasses and dense films.", "g_per_cm3": 5.37}, "thermal_conductivity": {"method": "Calculated by the harmonic theory of Allen and Feldman, in r²SCAN+rVV10 without spin, by our plane-wave PAW DFT code. That relaxed the cell's atoms again at its volume, to 0.003 eV/Å, and found its force constants by perturbation theory, at 500 eV and Γ. They were interpolated to 4×4×4 wavevectors, with the long-ranged forces of the Born charges. A mode's diffusivity sums its couplings to the others by the heat flux, and we gave that sum's delta function a Gaussian's standard deviation of 1.1 meV, which is four spacings of the lower half of the modes. The modes have Bose–Einstein statistics, and the structure is frozen at every temperature. Anharmonicity, the long free paths of sound waves, any electrons' heat and a film's interfaces are left out.", "known_error": "It usually reads low, and it failed its check on films. For about 55 bulk oxide glasses at room temperature, it gave a median 0.8 of the measured value, and 0.65 to 1.1 for eight in ten. About a quarter of those were measured as diffusivities, which we multiplied by our own heat capacities. For 19 oxide and nitride films the median was 0.8 too, but that range was 0.5 to 1.6, and it predicted the changes between one laboratory's films no better than assuming none. In–Zn and In–Ga–Zn oxides read 0.45 to 0.75, and no oxide of Hf or Zr could be checked. Other temperatures are nearly unchecked, and the cold values can be much lower still, as Si₃N₄'s was at 100 K.", "at_300_k_w_per_m_k": 0.871, "along_x_y_and_z_at_300_k_w_per_m_k": [0.848, 0.873, 0.894], "by_temperature_w_per_m_k": {"100 K": 0.413, "150 K": 0.587, "200 K": 0.713, "250 K": 0.805, "300 K": 0.871, "400 K": 0.958, "500 K": 1.01, "600 K": 1.04}}, "dielectric_response": {"method": "Perturbation theory in r²SCAN+rVV10 by our DFT code, on a shifted 2×2×2 mesh, with the ions' part from the harmonic modes at Γ. One soft mode can dominate that part in a cell.", "known_error": "These weren't themselves checked against measurements. In 356 oxide cells both constants were a median 2% above those of a method in VASP, whose static constant erred by about 25% against measured oxides. That one was 1.6 to 1.8 times too high for five of nine films with much La or Zr, and only 0.4 to 0.6 of the four highest measured constants, those of Nb₂O₅, SrTa₂O₆, LaLuO₃ and a bismuth borate.", "electronic_dielectric_constant": 4.99, "static_dielectric_constant": 23.7, "mean_born_charges_e": {"O": -2.6, "Pb": 3.13, "Ta": 6.6, "Ti": 5.14}}, "run_times": ["r²SCAN+rVV10 relaxation, perturbation theory with a field and Allen–Feldman sums in our DFT code (103 atoms): 681 s on 16 vCPUs (AMD EPYC)."]}